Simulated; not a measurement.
{"formula": "ZrV2Se4", "space_group": "Cm", "property": "effective masses", "method": {"name": "r²SCAN without spin–orbit coupling or phonons, as the bare bands' conductivity masses, averaged over each edge's carriers at 300 K", "program": "The DFT code and BoltzTraP2 26.3.1", "known_error": "We have no test on magnets or on bands as narrow as its holes', whose masses depend strongly on the functional, and whose real carriers often hop as small polarons."}, "notes": ["A carrier's mass is the harmonic mean over directions.", "The distance to the next band is the least at one k-point, among the states within 0.1 eV of the edge.", "The masses are averaged over magnetic domains.", "The moments are held in their order, which a real crystal may have lost at 300 K. Another order, even of nearly the same energy, can halve or double a heavy mass.", "The remaining notes are on the crystal's structure and ground state.", "r²SCAN can choose the wrong magnetic order, or give one to a crystal that really has none."], "caution": "Some of these results are doubtful; see the notes after them.", "structure": {"cell": {"a": 13.728, "b": 3.717, "c": 6.501, "beta": 116.84}, "sites": [["Zr", "2a", 0, 0, 0], ["V", "2a", 0.2559, 0, 0.2853], ["V", "2a", 0.5111, 0, 0.5727], ["Se", "2a", 0.1404, 0, 0.8331], ["Se", "2a", 0.3673, 0, 0.7286], ["Se", "2a", 0.626, 0, 0.3228], ["Se", "2a", 0.888, 0, 0.2654]], "relaxed_in": "r²SCAN", "starting_structure": "a calculated one, made by putting other elements into a structure from the Materials Project or the Crystallography Open Database and relaxing it with the learned potential PET-OMat"}, "values": {"electron_mass_mₑ": 1.1, "electron_masses_by_direction_mₑ": {"along b": 0.56, "at 29° from the normal to the ab plane": 1.3, "at 10° from [10−1]": 11}, "electron_density_of_states_mass_mₑ": 1.7, "effective_density_of_conduction_states_at_300_K_per_cm3": 5.4e+19, "distance_to_the_next_conduction_band_of_its_spin_eV": 0.57, "hole_mass_mₑ": 3.0, "hole_masses_by_direction_mₑ": {"at 4° from the normal to the bc plane": 2.6, "along b": 2.9, "at 4° from c": 4.0}, "hole_density_of_states_mass_mₑ": 4.1, "effective_density_of_valence_states_at_300_K_per_cm3": 2.1e+20, "distance_to_the_next_valence_band_of_its_spin_eV": 0.05}, "ground_state": {"method": "r²SCAN", "program": "dft", "energy_above_hull_meV_per_atom": 0, "magnetic_order": "antiferromagnetic"}, "notes_on_the_results": {"notes": ["The gap of these bands, 0.37 eV, is well under HSE06's, 0.97, but HSE06 can overstate the gaps of such compounds, so either may be the nearer.", "The real crystal may be a metal, without these band edges.", "The magnetic cell is twice as large as the crystal's primitive cell. That folds the bands, so the next band can be the same one, brought from another wavevector.", "The remaining notes are on the crystal's structure and ground state.", "In its magnetic order, a distortion shifts atoms by up to 0.02 Å, which is averaged out in the structure that is given.", "Without a U, the gap in r²SCAN of a compound with moments on an open d shell can be several times too narrow."]}, "run_times": {"this_property": ["r²SCAN single point with band energies, 5 runs (14 atoms, 144 k-points, spin-polarised): from 46 s (bands at 106 k-points) to 2.1 min (bands at 320 k-points) on 16 vCPUs (AMD EPYC), summing to 7.9 min.", "BoltzTraP2, band interpolation and Boltzmann transport (14 atoms, 10 bands, 634 irreducible k-points): 10 s on 4 vCPUs (Intel Xeon).", "Together these used 2.1 vCPU-hours."]}}